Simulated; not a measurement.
{"formula": "NaH2Cl3", "space_group": "P2_1/m", "property": "effective masses", "method": {"name": "r²SCAN+rVV10 without spin–orbit coupling or phonons, as the bare bands' conductivity masses, averaged over each edge's carriers at 300 K", "program": "The DFT code and BoltzTraP2 26.3.1", "known_error": "In our tests against HSE06 with spin–orbit coupling, r²SCAN's mean masses were 8% off for the electrons of 12 semiconductors and 13% off for the holes of nine, which were mostly too light."}, "notes": ["The layers lie in the ab plane.", "A carrier's mass is the harmonic mean over directions.", "The distance to the next band is the least at one k-point, among the states within 0.1 eV of the edge.", "Values are capped at 50 mₑ. A heavier mass is only rough, and the interpolation's noise can make it far too light.", "The remaining notes are on the crystal's structure and ground state.", "The gap of a halide in r²SCAN+rVV10 is typically 25 to 35% too narrow, by our tests."], "structure": {"cell": {"a": 5.472, "b": 4.083, "c": 10.838, "beta": 85.35}, "sites": [["Na", "2e", 0.2653, 0.25, 0.4217], ["H", "2e", -0.2307, 0.25, 0.2175], ["H", "2e", 0.5408, 0.25, 0.8294], ["Cl", "2e", 0.7534, 0.25, 0.767], ["Cl", "2e", 0.7656, 0.25, 0.4103], ["Cl", "2e", 0.7488, 0.25, 0.0973]], "relaxed_in": "r²SCAN+rVV10", "starting_structure": "a calculated one from the Alexandria database"}, "values": {"electron_mass_mₑ": 0.54, "electron_masses_by_direction_mₑ": {"at 21° from the normal to the bc plane": 0.52, "along b": 0.53, "at 4° from [101]": 0.57}, "electron_mass_within_layers_mₑ": 0.53, "electron_density_of_states_mass_mₑ": 0.53, "effective_density_of_conduction_states_at_300_K_per_cm3": 9.6e+18, "conduction_bottom_at": "Γ", "distance_to_the_next_conduction_band_eV": 0.51, "hole_mass_mₑ": 2.9, "hole_masses_by_direction_mₑ": {"along b": 1.2, "along a": 5.6, "normal to the ab plane": "over 50"}, "hole_mass_within_layers_mₑ": 2.0, "hole_density_of_states_mass_mₑ": 3.9, "effective_density_of_valence_states_at_300_K_per_cm3": 1.9e+20, "valence_top_at": "Γ", "distance_to_the_next_valence_band_eV": 0.13}, "ground_state": {"method": "r²SCAN+rVV10", "program": "dft", "energy_above_hull_meV_per_atom": 31, "magnetic_order": "none"}, "notes_on_the_results": {"notes": ["Holes, whose edge lies at Γ: 1.19 mₑ along b, 5.59 along a and 56 normal to the ab plane, with a harmonic mean of 2.89. Within the layers the mass runs from 1.19 mₑ along b to 5.59 along a, with a harmonic mean of 1.96. Their density-of-states mass, with all bands and valleys, is 3.85 mₑ. At the edge's own wavevector, the next band lies 0.25 eV lower. Among the states within 0.1 eV of the edge, that vertical distance falls to about 0.13 eV."]}, "run_times": {"this_property": ["r²SCAN+rVV10 single point with band energies, 5 runs (12 atoms, 48 k-points): from 5 s (bands at 66 k-points) to 9 s (bands at 320 k-points) on 16 vCPUs, summing to 34 s.", "BoltzTraP2, band interpolation and Boltzmann transport (12 atoms, 8 bands, 433 irreducible k-points): 6 s on 4 vCPUs (AMD EPYC).", "Together these used 9.5 vCPU-minutes."]}}